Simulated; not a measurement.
{"formula": "NpTiCl6", "space_group": "C2/m", "property": "effective masses", "method": {"name": "r²SCAN+U+rVV10 without spin–orbit coupling or phonons, as the bare bands' conductivity masses, averaged over each edge's carriers at 300 K", "program": "The DFT code and BoltzTraP2 26.3.1"}, "notes": ["A carrier's mass is the harmonic mean over directions.", "The distance to the next band is the least at one k-point, among the states within 0.1 eV of the edge.", "A density-of-states mass is that of one band with both spins which would hold as many carriers.", "The moments are held in their order, which a real crystal may have lost at 300 K. Another order, even of nearly the same energy, can halve or double a heavy mass.", "These masses can depend strongly on the U, and with the same U two codes differed by a quarter in one of our tests. Real carriers in such a crystal may hop as small polarons, which are left out.", "In reality an actinide's 5f bands are much changed by spin–orbit coupling and by correlation, which are left out, so the figures for any edge that is made of them are only a rough guide.", "Coordinates of k are in the reciprocal axes of the conventional cell.", "The remaining notes are on the crystal's structure and ground state.", "A partly filled 5f shell has several states in r²SCAN, and a calculation can end in one that is up to 0.1 eV per atom above the lowest, with another gap and another ranking of the magnetic orders.", "The ground state's moments on neptunium are the spins alone, without the orbital moments that spin–orbit coupling brings. The real moments on neptunium, and their order, may be quite different, or they may vanish.", "r²SCAN puts the filled 5f levels of neptunium too high and the empty ones too low, so the real gap may be much wider than r²SCAN's, as it was by 1.5 to 2 eV in our tests of three dioxides.", "With spin–orbit coupling a gap in r²SCAN+U+rVV10 is usually too narrow, so it needn't be nearer the real one than the gap without.", "r²SCAN+U+rVV10 can choose the wrong magnetic order, or give one to a crystal that really has none."], "caution": "Some of these results are doubtful; see the notes after them.", "values": {"electron_mass_mₑ": 1.6, "electron_masses_by_direction_mₑ": {"along [101]": 0.67, "at 2° from [10−1]": 5.6, "along b": 6.8}, "electron_mass_within_layers_mₑ": 1.2, "electron_density_of_states_mass_mₑ": 1.5, "effective_density_of_conduction_states_at_300_K_per_cm3": 4.6e+19, "conduction_bottom_at": "zone-boundary point k = (0, 1, 0)", "distance_to_the_next_conduction_band_of_its_spin_eV": 0.11, "distance_to_the_conduction_bottom_of_the_other_spin_eV": 0.84, "hole_mass_mₑ": 4.5, "hole_masses_by_direction_mₑ": {"along [10−1]": 1.7, "along [101]": 18, "along b": 31}, "hole_mass_within_layers_mₑ": 3.1, "hole_density_of_states_mass_mₑ": 4.5, "effective_density_of_valence_states_at_300_K_per_cm3": 2.4e+20, "valence_top_at": "Γ", "distance_to_the_next_valence_band_of_its_spin_eV": 0.04, "distance_to_the_valence_top_of_the_other_spin_eV": 2.29}, "structure": {"cell": {"a": 6.489, "b": 10.723, "c": 6.36, "beta": 106.51}, "sites": [["Np", "2a", 0, 0, 0], ["Ti", "2d", 0, 0.5, 0.5], ["Cl", "4i", 0.2496, 0, 0.7251], ["Cl", "8j", 0.2119, 0.3389, 0.7344]], "relaxed_in": "r²SCAN+U+rVV10 (U = 1.4 eV on Ti)", "starting_structure": "a calculated one from the Alexandria database"}, "ground_state": {"method": "r²SCAN+U+rVV10", "program": "dft", "energy_above_hull_meV_per_atom": 93, "magnetic_order": "ferromagnetic", "kind_of_order_is_decided_in_this_method": false}, "notes_on_the_results": {"notes": ["The gap of these bands, 0.74 eV, is well under HSE06's, 2.06, so their edges may be other states than the real ones, or have other shapes.", "The remaining notes are on the crystal's structure and ground state.", "The magnetic order is undecided, since the lowest states are too close to rank with confidence.", "The gap depends on the order: in r²SCAN+U+rVV10 and on the same k-points, another state, with opposed spins and no net moment, has a gap that is 0.08 eV wider."], "on_the_method": {"known_error": "We have no test on magnets or on bands as narrow as its holes', whose masses depend strongly on the functional and the U, and whose real carriers often hop as small polarons."}}, "run_times": {"this_property": ["r²SCAN+U+rVV10 single point with band energies, 5 runs (8 atoms, 192 k-points, spin-polarised): from 64 s (bands at 75 k-points) to 96 s (bands at 267 k-points) on 16 vCPUs (Intel Xeon), summing to 6.7 min.", "BoltzTraP2, band interpolation and Boltzmann transport (8 atoms, 6 bands, 599 irreducible k-points): 6 s on 4 vCPUs (AMD EPYC).", "Together these used 1.8 vCPU-hours."]}}